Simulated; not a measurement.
{"formula": "CuNi2AsO6", "space_group": "R3", "property": "band gap", "method": {"name": "HSE06, without phonons or spin–orbit coupling", "program": "dft", "known_error": "In our tests on 44 magnetic insulators of 3d metals, HSE06 missed the measured gap, mostly an edge of absorption, by 0.7 eV on average, and was usually too wide."}, "notes": ["Whether the gap is direct is judged in the zone of the magnetic cell, which is twice as large as the crystal's primitive cell and folds its bands.", "HSE06 can hold up moments and open a false gap in a compound that is really a metal, as many with one d electron or a mixed valence are.", "The remaining notes are on the crystal's structure and ground state.", "r²SCAN binds monovalent Cu in oxides too weakly against divalent Cu and the metal, by about 0.1 eV for each Cu atom in our test against measurement. So it makes Cu₂O unstable against CuO and Cu, though the real one is stable.", "r²SCAN+U can choose the wrong magnetic order, or give one to a crystal that really has none."], "values": {"band_gap_eV": 1.34, "gap_type": "indirect", "least_direct_gap_eV": 1.37, "sizes_of_the_largest_moments_within_atomic_spheres_μB": {"Ni": 1.7, "Cu": 1.0, "O": 0.2}}, "structure": {"cell": {"a": 4.969, "c": 13.418}, "sites": [["Cu", "3a", 0, 0, 0], ["Ni", "3a", 0, 0, 0.2027], ["Ni", "3a", 0, 0, 0.7102], ["As", "3a", 0, 0, 0.5066], ["O", "9b", 0.0107, 0.7124, 0.5994], ["O", "9b", 0.0356, 0.3349, 0.1075]], "relaxed_in": "r²SCAN+U (U = 2.4 eV on Ni)", "starting_structure": "a calculated one from the Alexandria database"}, "ground_state": {"method": "r²SCAN+U", "program": "dft", "energy_above_hull_meV_per_atom": 72, "band_gap_eV": 0.48, "magnetic_order": "antiferromagnetic"}, "notes_on_the_results": {"notes": ["The remaining notes are on the crystal's structure and ground state.", "The crystal's relaxation began in space group P1 with 10 atoms in the primitive cell, and ended within 0.03 Å of the higher symmetry of space group R3."]}, "run_times": {"this_property": ["HSE06 single point with band energies (20 atoms, 49 k-points, bands at 6 k-points, spin-polarised): 2.2 min on 16 vCPUs (AMD EPYC)."]}}